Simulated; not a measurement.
{"formula": "ScCoSi3", "space_group": "Cmmm", "property": "relaxed structure and formation energy", "method": {"name": "r²SCAN", "program": "dft", "known_error": "On alloys and other crystals with few anions or none in our tests, it missed measured formation enthalpies by 0.05 eV per atom and volumes by 1.5% on average. Its competing phases and elements may have used any of our builds. Put on one zero, their energies agreed within 0.13 meV per atom in nine of ten, but about one magnetic run in fifty ended in another state."}, "notes": ["A learned potential took the relaxation's first steps, and DFT finished it. No distortion of lower symmetry was looked for, except any that an order of spins or orbitals brings, so the crystal may be unstable against one.", "The hull is built from a list of measured and predicted phases of these elements, in the same method. Most of those were relaxed by a learned potential and then loosely by DFT, which in a few left the potential's cell as it was.", "In our tests the cohesive energies of 22 transition metals missed by 0.4 eV per atom on average, and a compound carries its elements' errors in proportion.", "The states at the Fermi level are averaged over about 0.1 eV.", "A label such as Si1 counts that element's sites, in the structure's order.", "The formation energy is relative to hcp Sc (ferromagnetic in r²SCAN, unlike the real metal; the moments lower that metal by about 40 meV per Sc atom), ferromagnetic fcc Co (lower in r²SCAN than its usual form) and diamond Si.", "Our list of phases has no other structure of this formula, so none was compared.", "r²SCAN puts the magnetic metals Cr, Fe and Co too low in energy beside many of their compounds, so one that has been made can seem unstable, most of all where that element is among its competing phases. In our tests, the formation energies of CoSb, Co₂P, Zr₂Co, HfCo₂, FeGe, FeSi and Cr₃Si lay about 0.1 to 0.2 eV per atom above measured ones, but those of Pt's alloys with Cr or Fe (CrPt₃, FePt, FePt₃ and Fe₃Pt) lay about as far below."], "structure": {"cell": {"a": 3.82, "b": 20.688, "c": 3.808}, "sites": [["Sc", "4i", 0, 0.1687, 0], ["Co", "4j", 0, 0.3886, 0.5], ["Si", "4i", 0, 0.443, 0], ["Si", "4j", 0, 0.0572, 0.5], ["Si", "4j", 0, 0.2839, 0.5]], "relaxed_in": "r²SCAN", "before_relaxation": {"source": "a calculated one, made by putting other elements into a structure from the Materials Project or the Crystallography Open Database and relaxing it with the learned potential PET-OMat", "space_group": "Cmmm", "cell": {"a": 3.844, "b": 20.787, "c": 3.834}, "sites": [["Sc", "4i", 0, 0.1685, 0], ["Co", "4j", 0, 0.3879, 0.5], ["Si", "4i", 0, 0.443, 0], ["Si", "4j", 0, 0.0572, 0.5], ["Si", "4j", 0, 0.2831, 0.5]]}}, "values": {"formation_energy_eV_per_atom": -0.57, "energy_above_hull_meV_per_atom": 19, "cohesive_energy_eV_per_atom": 5.12, "band_gap_eV": 0.0, "states_at_fermi_level_per_eV_per_atom": 0.42, "unenhanced_sommerfeld_coefficient_mJ_per_K2_per_mol_of_atoms": 0.99, "density_g_per_cm3": 4.15, "volume_Å3_per_atom": 15.05, "magnetic_order": "none", "dimensions_of_bonding": 3, "is_polar": false, "nearest_neighbours_Å": {"Co–Si": 2.17, "Sc–Si": 2.87}, "neighbours": {"Sc": "10 Si at 2.87 to 3.05 Å and 4 Co at 2.95 Å", "Co": "5 Si (1 at 2.17 and 4 at 2.21 Å) and 4 Sc at 2.95 Å", "Si1": "2 Co at 2.21 Å, 1 Si at 2.36 Å and 2 Sc at 3.00 Å [4 more Si at 2.70 Å]", "Si2": "2 Co at 2.21 Å, 1 Si at 2.37 Å and 2 Sc at 2.99 Å [4 more Si at 2.70 Å]", "Si3": "1 Co at 2.17 Å, 2 Si at 2.37 Å and 6 Sc (4 at 2.87 and 2 at 3.05 Å)"}, "shortest_distances_of_other_pairs_Å": {"Sc–Sc": 3.81, "Co–Co": 3.81}, "lowest_mixture_of_other_formulas": [{"formula": "CoSi2", "space_group": "Fm-3m", "share_of_atoms": 0.6, "formation_energy_eV_per_atom": -0.401, "structure_is_from": "the Materials Project"}, {"formula": "ScSi", "space_group": "Cmcm", "share_of_atoms": 0.4, "formation_energy_eV_per_atom": -0.87, "structure_is_from": "the Materials Project"}], "energy_above_that_mixture_meV_per_atom": 19}, "notes_on_the_results": {"notes": ["The relaxed crystal is itself among the listed phases, one built by analogy with a form of ScNiSi₃.", "No lower state came from starting with parallel or opposed spins."]}, "run_times": {"relaxation_and_ground_state": ["r²SCAN single point, 14 runs: from 6 s (10 atoms, 270 k-points, light settings) to 80 s (20 atoms, 120 k-points, spin-polarised, light settings) on 4 vCPUs, summing to 4.7 min.", "r²SCAN relaxation (10 atoms, 240 k-points, 6 steps): 7 s on 16 vCPUs (AMD EPYC).", "r²SCAN single point with band energies (10 atoms, 280 k-points, bands at 280 k-points): 42 s on 4 vCPUs (Intel Xeon 6975P-C).", "Together these used 23 vCPU-minutes."]}}